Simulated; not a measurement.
{"property": "energy of a planar fault in a random alloy", "host": "Al", "host_structure": "fcc", "alloy": "Al(1−x)Zn(x) at x = 0.167", "fault": "intrinsic stacking fault on (1 1 1)", "series": ["The intrinsic stacking fault on (1 1 1) in fcc Al(1−x)Zn(x)"], "definition": "The energy is the excess over the same cell before it slips, for each unit of area. It's the mean over six planes, each slipped in turn, with no atoms changing places, and so with no segregation. The alloy is taken as random, in the host's structure, and needn't be stable so.", "method": "r²SCAN, with plane waves and PAW, in a leaning periodic cell of 72 atoms with no vacuum, and one fault in its 14 Å. The cell is a special quasirandom one of our own making, with as many guests in each plane, annealed so that their pairs, and the changes in those on slipping, are near a random alloy's. Its volume and atoms were relaxed. After each slip the atoms and the cell's height relaxed again. The plane waves faded out smoothly about a cutoff of 360 eV, with Gaussian smearing of 0.2 eV, and energies are taken to zero width. It was relaxed on 4×4×3 k-points, and its energy is on 9×9×6. The DFT code's search for lower electronic states ran on each final structure, on the coarser mesh, and included magnetic ones. PBEsol and RPBE repeated every slip as single points on r²SCAN's structures, at 300 and 300 eV. The structures were scaled by 1.005 for PBEsol and 1.018 for RPBE, which brings the pure host to that functional's own volume. There is no spin–orbit coupling, and no vibration or temperature. r²SCAN took 3 such cells, from different seeds, and the energy is their mean. The other methods took the first alone, and add r²SCAN's change from that to the mean. The details below are the first's.", "known_errors": "The changes from the pure host missed their check against six measured alloys, of Cu, Ag, Ni and Ge. All fell, as measured, but five fell too far, and the median error was 91% (19 mJ/m²). In Cu that can take the energy below zero, where the measured ones stay positive. The one semiconductor was GeSi, whose measured change is within its own error. Real alloys needn't be random. Denser k-meshes moved three metallic alloys' energies by about 2 mJ/m² or less, which is up to a third of a small one. Six pure metals in this short cell were within 3 mJ/m² of their own records, which is 16% for Ag. Dilute cells from different seeds can be alike, and then understate the error. ", "fault_energy_mJ_per_m2": {"r2SCAN": 186, "PBEsol": 152, "RPBE": 136}, "agreement": "The methods agree on the sign. They span 50, or 32% of their mean size.", "by_cell_r2SCAN_mJ_per_m2": [185, 186, 186], "by_slip_mJ_per_m2": {"r2SCAN": [180, 185, 188, 183, 187, 185], "PBEsol": [148, 151, 152, 149, 152, 150], "RPBE": [131, 135, 137, 134, 136, 135]}, "standard_deviation_of_single_slips_r2SCAN_mJ_per_m2": 3.0, "at_the_fault_r2SCAN": {"on_the_coarser_mesh_mJ_per_m2": 184, "expansion_along_the_normal_ang": 0.05, "bonds_across_a_plane": {"Al–Al": {"count": 25.0, "mean_ang": 2.837}, "Al–Zn": {"count": 10.0, "mean_ang": 2.846}, "Zn–Zn": {"count": 1.0, "mean_ang": 2.859}}}, "before_the_slip_r2SCAN": {"a_ang": 3.98, "a_over_the_host's": 0.9963, "bonds_in_the_cell": {"Al–Al": {"count": 300.0, "mean_ang": 2.818}, "Al–Zn": {"count": 120.0, "mean_ang": 2.805}, "Zn–Zn": {"count": 12.0, "mean_ang": 2.806}}, "cell_ang": [[8.443, -4.875, 0.0], [0.0, 9.749, 0.0], [0.0, 0.0, 13.787]], "atoms_ang": ["Al 1.408 0.820 1.150", "Al 2.851 3.274 1.155", "Al 4.232 0.814 1.146", "Zn 5.626 3.257 1.153", "Al 7.037 0.812 1.141", "Al -0.012 8.121 1.150", "Al 1.425 5.681 1.132", "Al 2.818 -1.635 1.150", "Zn 4.225 5.685 1.153", "Al 5.618 -1.645 1.159", "Al 7.013 -4.067 1.152", "Al 0.002 3.255 1.148", "Al 2.819 1.629 3.449", "Zn 4.230 4.073 3.443", "Al 5.624 1.635 3.439", "Al 7.013 4.065 3.442", "Al 0.010 6.494 3.446", "Al 1.403 -0.819 3.448", "Al 2.851 6.482 3.444", "Al 4.229 -0.826 3.455", "Zn 5.628 -3.251 3.448", "Al 7.032 -0.818 3.450", "Al -0.023 1.625 3.453", "Al 1.422 4.068 3.445", "Al -0.010 -0.002 5.751", "Al 1.399 2.433 5.746", "Al 2.825 -0.013 5.749", "Al 4.228 2.447 5.742", "Al 5.631 -0.009 5.747", "Al 7.033 2.443 5.747", "Al -0.001 4.868 5.746", "Al 1.412 7.304 5.753", "Al 2.815 4.883 5.747", "Zn 4.228 -2.439 5.738", "Al 5.616 4.906 5.724", "Zn 7.024 -2.434 5.744", "Al 1.405 0.804 8.044", "Al 2.813 3.259 8.044", "Al 4.233 0.808 8.057", "Al 5.632 3.254 8.042", "Al 7.049 0.825 8.042", "Zn 0.001 8.118 8.042", "Zn 1.410 5.691 8.041", "Al 2.811 -1.636 8.047", "Al 4.213 5.687 8.035", "Al 5.621 -1.633 8.029", "Al 7.031 -4.061 8.037", "Al -0.005 3.261 8.042", "Al 2.828 1.619 10.343", "Al 4.224 4.060 10.352", "Zn 5.628 1.623 10.339", "Al 7.029 4.056 10.339", "Al -0.001 6.498 10.326", "Al 1.411 -0.819 10.340", "Al 2.821 6.496 10.340", "Zn 4.223 -0.818 10.341", "Al 5.621 -3.241 10.340", "Al 7.022 -0.800 10.340", "Al -0.003 1.632 10.341", "Al 1.406 4.076 10.346", "Al -0.005 -0.003 12.637", "Al 1.416 2.459 12.643", "Al 2.816 -0.008 12.637", "Al 4.228 2.445 12.639", "Al 5.626 -0.004 12.626", "Al 7.029 2.431 12.634", "Zn 0.002 4.877 12.635", "Al 1.399 7.288 12.634", "Zn 2.813 4.876 12.640", "Al 4.215 -2.450 12.641", "Al 5.611 4.876 12.657", "Al 7.036 -2.429 12.641"]}, "run_times": ["r²SCAN relaxation of the perfect crystal, in the DFT code (1 atoms): 9 s on 8 vCPUs (AMD EPYC).", "r²SCAN relaxation and single point of the perfect alloy, in the DFT code, 3 runs (72 atoms): 330 to 593 s each on 16 vCPUs (AMD EPYC).", "r²SCAN relaxation and single point of the alloy, slipped on one plane, in the DFT code, 18 runs (72 atoms): 274 to 491 s each on 16 vCPUs (AMD EPYC).", "PBEsol search for the perfect crystal's volume, in the DFT code (1 atoms): 4 s on 8 vCPUs (AMD EPYC).", "PBEsol single points on r²SCAN's structures, in the DFT code, 7 runs (72 atoms): 119 to 138 s each on 16 vCPUs (AMD EPYC).", "RPBE search for the perfect crystal's volume, in the DFT code (1 atoms): 5 s on 8 vCPUs (AMD EPYC).", "RPBE single points on r²SCAN's structures, in the DFT code, 7 runs (72 atoms): 125 to 141 s each on 16 vCPUs (AMD EPYC)."]}